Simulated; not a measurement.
{"formula": "BaAgAuSe2", "space_group": "Cmme", "property": "Mössbauer parameters", "of": {"nucleus": "197Au"}, "method": {"name": "r²SCAN+rVV10", "program": "dft", "known_error": "Those of linear gold(I) were 11 to 38% too small, and those of square-planar gold(III) up to 1.9 mm/s off, most of all where the measured one is near zero."}, "notes": ["Spin–orbit coupling is left out, which can move the gradients at and beside Au. In our tests it moved some heavy elements' by next to nothing, and Bi's in Bi₂Se₃ by over half.", "The remaining notes are on the crystal's structure and ground state.", "r²SCAN+rVV10 puts Cu's and Ag's filled d levels too high, so such a compound's gap is typically 0.6 to 1.1 eV too narrow, and can close."], "structure": {"cell": {"a": 6.044, "b": 14.517, "c": 5.725}, "sites": [["Ag", "4a", 0.25, 0, 0], ["Ba", "4g", 0, 0.25, 0.2568], ["Au", "4d", 0, 0, 0.5], ["Se", "8m", 0, 0.134, 0.7598]], "relaxed_in": "r²SCAN+rVV10", "starting_structure": "a calculated one from the Alexandria database"}, "values": {"sites": {"Au": {"isomer_shift_mm_per_s": null, "quadrupole_splitting_mm_per_s": -4.09, "Vzz_1e21_V_per_m2": -36.1, "asymmetry": 0.64, "Vzz_axis": "towards a neighbouring Se"}}}, "ground_state": {"method": "r²SCAN+rVV10", "program": "dft", "energy_above_hull_meV_per_atom": 20, "magnetic_order": "none"}, "notes_on_the_results": {"notes": ["The parameters are for atoms at rest. Velocities are for the γ ray of 77.3 keV. The splitting has the sign of eQVzz, for the ground level's tabulated quadrupole moment Q of +547 mb (Stone, IAEA, INDC(NDS)-0833, 2021).", "At Au the isomer shift comes out as +1.34 mm/s.", "By Löwdin's projections in the DFT code, Au's d orbitals hold 9.71 electrons, and dxy + dx²−y² − (dxz + dyz)/2 − dz² is +0.18, with z along the axis of Vzz. These counts move charge from anions to cations, so they compare only between sites with like neighbours, and to about 0.03 electron. A positive imbalance makes Vzz more positive, but uneven p orbitals, which aren't counted, often outweigh it.", "The isomer shift is against a source in Pt, from the density at the nucleus by a straight line that is fitted to the measured shifts of 12 sites. It misses those by nearly a fifth of their range, so the shift isn't given as a value."]}, "run_times": {"this_property": ["r²SCAN+rVV10 single point with electric field gradients (10 atoms, 160 k-points): 28 s on 4 vCPUs (Intel Xeon).", "r²SCAN+rVV10 single point (10 atoms, 160 k-points): 35 s on 4 vCPUs (AMD EPYC).", "Together these used 4.2 vCPU-minutes."]}}